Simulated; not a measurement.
{"title": "Selective deposition: H₂ [hydrogen] on what RuCpEt(CO)₂ [dicarbonyl(cyclopentadienyl)(ethyl)ruthenium] leaves on methylated amorphous SiO₂ (a model of SiOCH), with 2.8 Si–CH₃ and 1.4 OH per nm²", "notation": "A star marks what is bound to the surface. Cp is cyclopentadienyl, Et is ethyl and CO is carbonyl. Where an atom is called the face's, it may be the fragment's.", "series": [{"series": "Selective deposition: H₂ [hydrogen] on what RuCpEt(CO)₂ [dicarbonyl(cyclopentadienyl)(ethyl)ruthenium] leaves on each surface", "what_changes": "the surface"}, {"series": "Selective deposition: H₂ [hydrogen] on what each precursor leaves on methylated amorphous SiO₂ (a model of SiOCH), with 2.8 Si–CH₃ and 1.4 OH per nm²", "what_changes": "the precursor"}, {"series": "Selective deposition: each co-reactant on what RuCpEt(CO)₂ [dicarbonyl(cyclopentadienyl)(ethyl)ruthenium] leaves on methylated amorphous SiO₂ (a model of SiOCH), with 2.8 Si–CH₃ and 1.4 OH per nm²", "what_changes": "the co-reactant"}], "method": {"slab": "The slab was cut from a glass that the learned potential PET-MAD-S 1.6 quenched from the melt, and that r²SCAN+rVV10 relaxed to zero stress. Its lower part is held, and the cut bonds there are capped with H or OH. That potential chose which silanols to condense, and CH₃ then took the place of four of the six OH that were left. One OH lies in the open, and the other is sheltered, on a Si that also bears a CH₃. r²SCAN+rVV10 relaxed that, and found none of a learned potential's annealed forms lower. It carries the product of the fastest first reaction that was found, O–H* + RuCpEt(CO)₂ → O–RuEt(CO)₂* + CpH. For this record DFT relaxed all but the 34 held atoms of the slab's 120 (RuSi₂₉C₈H₂₄O₅₈), in a periodic cell of 12.05 by 12.04 Å at 91° (1.45 nm²) that is 30 Å high.", "dft": "Plane-wave PAW DFT, with a cutoff of 540 eV (around which the plane waves fade out), the Γ point alone, Gaussian smearing of 0.01 eV and a dipole correction. Each gas is one molecule in a box, at the same cutoff. Structures were converged on r²SCAN+rVV10's own forces, to 0.03 eV/Å unless a doubt says otherwise, by our optimiser, in which a learned potential only chooses the next point. Each energy is then a single point with a search for lower electronic states, magnetic ones included. The values in HSE06-D3(BJ), optB88-vdW, rev-vdW-DF2 and ωB97M-V are such single points on r²SCAN+rVV10's structures, and not those methods' own minima or saddles.", "search_for_poses": "The bound state is the lowest unreacted one that the searches for reactions met, so only places near the reacting sites were tried.", "search_for_reactions": "The sorts of reaction were chosen by rule, from the molecule's groups and the face's sites. Each was searched with the potential PET-MAD (PET-MAD-S 1.6, learned from r²SCAN without spin), with D3(BJ) added, from many docked starts at a few sites of each kind, by climbing from half-made bonds and by driving them. A second search with a learned potential proposed further paths. DFT followed the likeliest paths of the likeliest sorts, going by their tops and by how firmly their products are held. A product is its own path's, and a lower one may lie at another site. A saddle has a negative curvature in DFT, and was followed down on both sides. No barrier was searched for between the gas, the bound state and a path's own start. A lower path, or another reaction altogether, may exist.", "warnings": "The optimiser's points go through the program's interface for dynamics, which can warn of a trajectory's energy whenever the search jumps to an unrelated structure. A real change of electronic state at a given structure shows against its single point, and is then listed as a doubt.", "states": "All of these are r²SCAN+rVV10's, unless a key names another method. An atom's number is its place in the cell, and a bonded neighbour is any atom within about 1.3 times the sum of the covalent radii, which at a saddle can be a mere contact. Energies count from the surface before the step, with any arriving gas far away. An imaginary wavenumber is from DFT's curvature along a direction that the optimiser's model gave, so its size is a lower limit. A slab's gap and edges are those of the whole thin slab at its k-points, surface states and underside included, so they aren't the material's own. Where a molecule has no bound empty level, its LUMO is a state of its box. The dipole is the whole cell's, and is positive where its positive end is on top. Lists of vibrations hold the other atoms still, and so can give a smaller imaginary one. Positions are those of the molecule and the atoms that hold it, with the vacuum along +z."}, "known_errors": ["This method's transition states missed our check against measurements: r²SCAN+rVV10 put 18 of 19, mostly of small molecules on silicon and metals, lower against the gas than experiments do, and was off by 0.38 eV on average (76% of their mean size, or 3.7 decades in a rate at 250 °C), and rev-vdW-DF2 by 0.30 eV (59%). A second check judged r²SCAN+rVV10's mean errors by pass marks that we fixed beforehand. Its measurements are mostly of small molecules, and its desorptions mostly of weakly bound ones, near 200 K. The 55 free-energy barriers to desorption from metals were 22% off, mostly too high, which passes, but is no better than guessing one value for all (rev-vdW-DF2 was 30% off, mostly too low, and misses). Without Au and Ag r²SCAN+rVV10's error is 32%, which would miss. The 31 on bare oxides and graphite were 18% off, which passes (rev-vdW-DF2 was 29% off, and misses). The 20 prefactors of desorption were 1.5 decades off, mostly too high, which only just passes, but is no better than guessing one value for all. The 16 free-energy barriers to a first reaction on metals were 26% off, mostly too low, which misses (rev-vdW-DF2 was 26% off, mostly too low, and misses). The 14 free-energy barriers to a layer's decomposition on metals were 51% off, mostly too high, which misses, and is no better than guessing one value for all (rev-vdW-DF2 was 50% off, and misses). The worst was four times too high, in a perfect layer that left its fragments no free site, and 3 more layers gave no value. The 10 chances that a precursor reacts at a collision were 4.2 decades off, too high in 8, which misses, and is no better than guessing one value for all (rev-vdW-DF2 was 4.0 decades off, too high in 8, and misses). About half of those references are our estimates from the dose that saturates a face, whereas the calculation is for its best site. The 12 chances that H₂ or CH₄ reacts at a collision with a metal were 1.6 decades off, too high in 12, which passes (rev-vdW-DF2 was 1.0 decades off, too high in 10, and passes). The 43 full layers' densities were 27% off, which misses. On metals the outcome was right for 42 of 43 molecules that react on heating, and 18 of 27 that leave whole, which misses. Another 5 of its slowest cases hadn't ended. No rate was checked for a precursor of Mo, Ru or Hf, on a native oxide, or for any precursor on a layer.", "In r²SCAN+rVV10, 39 bound states moved by 0.02 eV on average (1% of the binding), and by 0.2 eV at most. The tops of 34 fastest reactions moved by 0.11 eV (11% of the barrier): four were lower by 0.1 to 0.5 eV, and three were higher, the worst by 0.8 and 1.2 eV. Once a slower reaction's top fell by 0.5 eV, which made it the fastest. Both searches share their potentials and their rules for sites, so they can miss the same path.", "Outside the rates, energies are electronic ones, extrapolated to no smearing, with no zero-point, thermal or entropy terms and no spin–orbit coupling. They hold for this slab and coverage, and the slab's size wasn't varied for this case.", "The face is one ideal slab, without steps, defects or impurities other than any that its description names, and it carries one such molecule in each cell.", "These are calculated steps on ideal slabs, and no forecast of whether or where a film grows, even where the methods agree. A rule that we built on such steps called 22 of 50 published cases of selective deposition rightly (44%), where always saying “no selectivity” gets 25.", "The SiOCH slab may not be in its lowest form. "], "doubts": ["This is one patch of 1.5 nm² of one glass, whose sites differ from each other and from other patches'. It has strained small rings, and hollows about 5 Å deep. Its methyls are all on top, where a real low-k film also has them inside, and often pores.", "Some of these results are doubtful; see the notes after them."], "binding": {"value": {"quantity": "adsorption energy, which is negative where it binds. With its sign turned it's the barrier to desorption, if none lies in the way of adsorption", "eV": {"r²SCAN+rVV10": -0.07, "HSE06-D3(BJ)": -0.09, "optB88-vdW": 0.08, "rev-vdW-DF2": 0.06, "ωB97M-V": -0.33}, "agreement": "The slab's 5 methods with dispersion disagree on the sign, and span 0.41 eV, about a value near zero."}, "held_by": "2 bonds between its H and the face's Ru", "shortest_distances_Å": {"its H to the face's Ru": 1.67}, "its_most_stretched_bond": "H–H, by 24%", "states": {"the surface alone": {"bonded_neighbours_Å": {"Ru109": "C117 1.80, C119 1.85, C111 2.07, O106 1.95"}, "bader_charges_e": {"Ru109": 1.0}, "gap_eV": {"r²SCAN+rVV10": 3.16, "HSE06-D3(BJ)": 4.27}, "band_edges_from_the_vacuum_eV": {"r²SCAN+rVV10": {"highest_filled": -6.22, "lowest_empty": -3.06}, "HSE06-D3(BJ)": {"highest_filled": -6.88, "lowest_empty": -2.61}}, "dipole_e_Å": 0.05}, "the free molecule": {"bonded_neighbours_Å": {"H121": "H122 0.74", "H122": "H121 0.74"}, "bader_charges_e": {"H121": 0.0, "H122": 0.0}, "homo_lumo_gap_eV": {"r²SCAN+rVV10": 10.91, "HSE06-D3(BJ)": 11.49}}, "the bound molecule": {"bonded_neighbours_Å": {"Ru109": "H122 1.67, H121 1.68, H114 1.83, C119 1.86, C117 1.96, C111 2.12, C110 2.33, O106 2.05", "H121": "H122 0.92, Ru109 1.68", "H122": "H121 0.92, Ru109 1.67"}, "bader_charges_e": {"Ru109": 1.01, "H121": 0.0, "H122": 0.03, "sum over the atoms from the gas": 0.04}, "gap_eV": {"r²SCAN+rVV10": 3.62, "HSE06-D3(BJ)": 4.79}, "dipole_e_Å": 0.31}}, "vibrations": {"method": "r²SCAN+rVV10, harmonic, with imaginary wavenumbers written as negative", "moving_atoms": "H3", "zero_point_energy_less_the_reactants_eV": 0.12, "wavenumbers_per_cm": [2451, 1973, 1951, 1588, 1083, 885, 639, 583, 497]}, "positions_Å": "Ru109 13.00 0.62 16.63; H121 13.43 -0.08 15.17; H122 13.15 -0.77 15.71"}, "reactions": [{"sort": "transfer of its hydrogen to the fragment's Et", "equation": "RuEt(CO)₂* + H₂ → RuH(CO)₂* + C₂H₆", "reacting_bonds": {"where_the_path's_search_began": "at the grafted Ru, with the molecule's hydrogen going straight to the Et", "bonds_to_form": ["H122–C111", "Ru109–H121"], "bonds_to_break": ["H121–H122", "Ru109–C111"]}, "outcome": "One saddle was found on the path.", "values": [{"quantity": "barrier, from the bound molecule to the highest saddle", "eV": {"r²SCAN+rVV10": 0.06, "HSE06-D3(BJ)": 0.11, "optB88-vdW": 0.05, "rev-vdW-DF2": 0.05, "ωB97M-V": 0.11}, "agreement": "The slab's 5 methods with dispersion span 0.06 eV, about a value near zero."}, {"quantity": "energy of the highest saddle, from the reactants apart", "eV": {"r²SCAN+rVV10": -0.01, "HSE06-D3(BJ)": 0.02, "optB88-vdW": 0.13, "rev-vdW-DF2": 0.1, "ωB97M-V": -0.23}, "agreement": "The slab's 5 methods with dispersion disagree on the sign, and span 0.36 eV."}, {"quantity": "reaction energy with all the products on the surface, from the reactants apart", "eV": {"r²SCAN+rVV10": -0.99, "HSE06-D3(BJ)": -1.1, "optB88-vdW": -0.82, "rev-vdW-DF2": -0.78, "ωB97M-V": -1.2}, "agreement": "The slab's 5 methods with dispersion agree on the sign, and span 0.42 eV, or 42% of r²SCAN+rVV10's value."}, {"quantity": "reaction energy with the by-product in the gas, from the reactants apart", "eV": {"r²SCAN+rVV10": -0.64, "HSE06-D3(BJ)": -0.81, "optB88-vdW": -0.54, "rev-vdW-DF2": -0.57, "ωB97M-V": -0.8}, "agreement": "The slab's 5 methods with dispersion agree on the sign, and span 0.27 eV, or 42% of r²SCAN+rVV10's value."}, {"quantity": "desorption energy of the by-product, which includes the surface's relaxation afterwards, with no barrier searched for", "eV": {"r²SCAN+rVV10": 0.35, "HSE06-D3(BJ)": 0.29, "optB88-vdW": 0.28, "rev-vdW-DF2": 0.21, "ωB97M-V": 0.39}, "agreement": "The slab's 5 methods with dispersion agree on the sign, and span 0.18 eV, or 51% of r²SCAN+rVV10's value."}], "states": [{"state": "the path's start", "is": "a minimum", "energy_eV": -0.07, "lengths_Å": {"H122–C111": 2.54, "Ru109–H121": 1.68, "H121–H122": 0.92, "Ru109–C111": 2.12}, "bonded_neighbours_Å": {"Ru109": "H122 1.67, H121 1.68, H114 1.83, C119 1.86, C117 1.96, C111 2.12, C110 2.33, O106 2.05", "C111": "H115 1.08, H116 1.08, C110 1.47, Ru109 2.12", "H121": "H122 0.92, Ru109 1.68", "H122": "H121 0.92, Ru109 1.67"}, "bader_charges_e": {"Ru109": 1.01, "C111": -0.14, "H121": 0.0, "H122": 0.03, "sum over the atoms from the gas": 0.04}, "gap_eV": {"r²SCAN+rVV10": 3.62, "HSE06-D3(BJ)": 4.79}, "dipole_e_Å": 0.31, "other_bonds_since_the_reactants": "Ru109–C110, Ru109–H114 and Ru109–H122 formed"}, {"state": "the saddle", "is": "a saddle", "energy_eV": -0.01, "lengths_Å": {"H122–C111": 2.21, "Ru109–H121": 1.59, "H121–H122": 1.34, "Ru109–C111": 2.12}, "angles_deg": {"H121–H122–C111": 130, "Ru109–C111–H122": 43, "H122–H121–Ru109": 65, "C111–Ru109–H121": 122}, "imaginary_wavenumber_per_cm": 376, "bonded_neighbours_Å": {"Ru109": "H122 1.58, H121 1.59, H114 1.94, C119 1.86, C117 1.98, C111 2.12, C110 2.40, O106 2.05", "C111": "H115 1.08, H116 1.08, C110 1.49, Ru109 2.12", "H121": "Ru109 1.59", "H122": "Ru109 1.58"}, "bader_charges_e": {"Ru109": 0.96, "C111": -0.12, "H121": -0.02, "H122": 0.03}, "gap_eV": {"r²SCAN+rVV10": 3.5, "HSE06-D3(BJ)": 4.59}, "dipole_e_Å": 0.37, "other_bonds_since_the_reactants": "Ru109–H114 formed"}, {"state": "the path's end", "is": "a minimum", "energy_eV": -0.99, "lengths_Å": {"H122–C111": 1.12, "Ru109–H121": 1.54, "H121–H122": 2.47, "Ru109–C111": 2.65}, "bonded_neighbours_Å": {"Ru109": "H121 1.54, C117 1.81, C119 1.86, O106 1.99", "C111": "H116 1.09, H115 1.09, H122 1.12, C110 1.52", "H121": "Ru109 1.54", "H122": "C111 1.12"}, "bader_charges_e": {"Ru109": 0.94, "C111": 0.01, "H121": -0.04, "H122": -0.05}, "gap_eV": {"r²SCAN+rVV10": 3.54, "HSE06-D3(BJ)": 4.64}, "dipole_e_Å": 0.31}, {"state": "the surface after the step", "is": "a minimum", "lengths_Å": {"Ru109–H121": 1.54}, "bonded_neighbours_Å": {"Ru109": "H121 1.54, C117 1.81, C119 1.84, O106 1.92", "H121": "Ru109 1.54"}, "bader_charges_e": {"Ru109": 0.93, "H121": -0.02}, "gap_eV": {"r²SCAN+rVV10": 3.57, "HSE06-D3(BJ)": 4.73}, "band_edges_from_the_vacuum_eV": {"r²SCAN+rVV10": {"highest_filled": -6.77, "lowest_empty": -3.2}, "HSE06-D3(BJ)": {"highest_filled": -7.43, "lowest_empty": -2.7}}, "dipole_e_Å": -0.06}, {"state": "the leaving gas", "is": "a molecule of C₂H₆", "lengths_Å": {"H122–C111": 1.09}, "bonded_neighbours_Å": {"C111": "H122 1.09, H115 1.09, H116 1.09, C110 1.52", "H122": "C111 1.09"}, "bader_charges_e": {"C111": 0.06, "H122": -0.02}, "homo_lumo_gap_eV": {"r²SCAN+rVV10": 8.37, "HSE06-D3(BJ)": 8.78}}], "vibrations_at_its_top": {"method": "r²SCAN+rVV10, harmonic, with imaginary wavenumbers written as negative", "moving_atoms": "C2H7", "zero_point_energy_less_the_reactants_eV": 0.11, "wavenumbers_per_cm": [3199, 3149, 3113, 3066, 2354, 2208, 2147, 1589, 1473, 1429, 1374, 1165, 1102, 1058, 965, 911, 792, 734, 634, 550, 491, 375, 355, 210, 123, 83, -365]}, "positions_Å": {"the saddle": "Ru109 12.98 0.51 16.62; C110 11.73 0.50 18.67; C111 11.89 -0.77 17.91; H112 12.16 0.48 19.67; H113 10.72 0.89 18.64; H114 12.31 1.41 18.21; H115 11.00 -1.13 17.41; H116 12.46 -1.55 18.40; H121 13.46 0.03 15.19; H122 12.94 -0.93 15.97", "the surface after the step": "O106 11.22 0.94 15.84; Ru109 13.09 1.03 16.27; C117 14.33 2.21 15.70; C119 14.47 0.45 17.34; H121 13.68 0.07 15.22"}}], "rates": {"about": "Rates are by transition-state theory, from each named method's energies on r²SCAN+rVV10's structures, with a value for each temperature. The spread is the range of the methods' logarithms. rev-vdW-DF2 and optB88-vdW are close kin, so their agreement shows little. Gases are ideal, with their translation, rigid rotation, symmetry number and spin. Calculated vibrations are r²SCAN+rVV10's harmonic ones, of the whole molecule and of the surface's light atoms that it engages. A small imaginary one counts as real, and any under 50 cm⁻¹ is raised to that. Every site is taken to cover 0.2 nm², to match the calculated one, to ignore its neighbours and to trap each molecule that strikes it while it's empty. Desorption follows from that by detailed balance. “At once” marks a constant over kT/h, about 10¹³ s⁻¹, where this theory fails and no spread is given. A reaction's rate is how fast an unreacted site is converted for good, if that were its only reaction. A product can fall back until its by-product leaves, or until a further step uses it up, which is assumed to take a second. Only the time that a site spends unreacted is counted, so a rate can exceed that step's. The rate includes the wait for a molecule, so it can't exceed the collisions, and methods that all reach that limit may still differ on the barrier. Tunnelling, other conformers and a weakly bound molecule's free gliding are left out, so the spread isn't the whole error. These are single steps on an ideal face, and not rates of growth.", "celsius": [150, 250, 350, 450], "gas_pressure_Pa": 10, "log10_collisions_with_a_site_per_second": [5.3, 5.2, 5.2, 5.1], "the_whole_molecule": {"vibrations": "calculated", "entropy_of_adsorption_J_per_mol_K_at_250_C_and_1_bar": -128, "desorption": {"log10_rate_constant_per_second": {"r²SCAN+rVV10": ["at once", "at once", "at once", "at once"], "rev-vdW-DF2": ["at once", "at once", "at once", "at once"], "optB88-vdW": ["at once", "at once", "at once", "at once"], "HSE06-D3(BJ)": ["at once", "at once", "at once", "at once"], "ωB97M-V": [12.4, 13.0, "at once", "at once"]}}, "log10_share_of_sites_taken_if_it_did_not_react": {"r²SCAN+rVV10": [-10.2, -10.3, -10.4, -10.4], "rev-vdW-DF2": [-11.7, -11.5, -11.4, -11.3], "optB88-vdW": [-12.0, -11.8, -11.6, -11.5], "HSE06-D3(BJ)": [-10.0, -10.1, -10.2, -10.3], "ωB97M-V": [-7.1, -7.8, -8.3, -8.6], "spread": [4.9, 4.0, 3.3, 2.9]}}, "reactions": [{"equation": "RuEt(CO)₂* + H₂ → RuH(CO)₂* + C₂H₆", "vibrations": "calculated", "over_its_transition_state_from_the_bound_molecule": {"log10_prefactor_per_second_at_250_C": 12.4, "arrhenius_activation_energy_eV_at_250_C": {"r²SCAN+rVV10": 0.06, "rev-vdW-DF2": 0.05, "optB88-vdW": 0.05, "HSE06-D3(BJ)": 0.11, "ωB97M-V": 0.1}, "log10_rate_constant_per_second": {"r²SCAN+rVV10": [11.7, 11.9, 12.0, 12.0], "rev-vdW-DF2": [11.9, 12.0, 12.1, 12.1], "optB88-vdW": [11.8, 11.9, 12.0, 12.1], "HSE06-D3(BJ)": [11.2, 11.4, 11.6, 11.7], "ωB97M-V": [11.2, 11.4, 11.6, 11.7], "spread": [0.7, 0.6, 0.5, 0.4]}}, "log10_reverse_rate_constant_per_second": {"r²SCAN+rVV10": [1.7, 3.7, 5.0, 6.0], "rev-vdW-DF2": [2.9, 4.6, 5.8, 6.7], "optB88-vdW": [2.1, 4.0, 5.3, 6.2], "HSE06-D3(BJ)": [0.2, 2.5, 4.0, 5.1], "ωB97M-V": [2.0, 3.9, 5.2, 6.1], "spread": [2.7, 2.1, 1.8, 1.6]}, "desorption_of_its_by_product": {"log10_rate_constant_per_second": {"r²SCAN+rVV10": [12.5, "at once", "at once", "at once"], "rev-vdW-DF2": ["at once", "at once", "at once", "at once"], "optB88-vdW": ["at once", "at once", "at once", "at once"], "HSE06-D3(BJ)": ["at once", "at once", "at once", "at once"], "ωB97M-V": [12.0, 12.7, "at once", "at once"]}}, "log10_chance_that_a_colliding_molecule_reacts_before_it_leaves": {"r²SCAN+rVV10": [-3.8, -3.7, -3.6, -3.5], "rev-vdW-DF2": [-5.1, -4.8, -4.5, -4.3], "optB88-vdW": [-5.5, -5.0, -4.7, -4.5], "HSE06-D3(BJ)": [-4.0, -3.9, -3.8, -3.7], "ωB97M-V": [-1.2, -1.6, -1.8, -2.0], "spread": [4.3, 3.4, 2.9, 2.5]}, "log10_rate_per_site_per_second": {"r²SCAN+rVV10": [1.5, 1.5, 1.6, 1.6], "rev-vdW-DF2": [0.2, 0.5, 0.7, 0.8], "optB88-vdW": [-0.2, 0.2, 0.4, 0.6], "HSE06-D3(BJ)": [1.2, 1.3, 1.4, 1.4], "ωB97M-V": [4.1, 3.6, 3.3, 3.1], "spread": [4.3, 3.4, 2.9, 2.5]}}]}, "notes_on_the_results": {"doubts": ["The fragment is taken as given. By r²SCAN+rVV10 at 250 °C and 10 Pa it forms at 10^-8.1 s⁻¹ for each site.", "The bound molecule has a bond far longer than in the gas (H–H, by 24%), so it's only loosely called whole."]}, "run_times": ["r²SCAN+rVV10 relaxation, with the learned potential PET-MAD choosing the steps, 5 runs (114 to 122 atoms): 54 to 337 s each on 16 vCPUs (AMD EPYC, Intel Xeon).", "r²SCAN+rVV10 single point, with a search for lower electronic states, 8 runs (114 to 122 atoms): 69 to 210 s each on 16 vCPUs (AMD EPYC, Intel Xeon).", "r²SCAN+rVV10 relaxation of a molecule in the DFT code, with the learned potential PET-MAD choosing the steps, 2 runs (2 to 8 atoms): 13 to 45 s each on 8 vCPUs (AMD EPYC, Intel Xeon).", "r²SCAN+rVV10 single point of a molecule in the DFT code, with a search for lower electronic states, 2 runs (2 to 8 atoms): 18 to 52 s each on 8 vCPUs (AMD EPYC, Intel Xeon).", "search for the step's paths with the learned potential PET-MAD and D3(BJ) (122 atoms): 3,625 s on 16 vCPUs (AMD EPYC).", "first guesses at the step's saddles with the learned potential PET-MAD and D3(BJ) (122 atoms): 406 s on 16 vCPUs (AMD EPYC).", "searches for saddles and their ends with a learned potential, and not DFT, 3 runs (122 atoms): 25 to 365 s each on one shared H100.", "turning groups about their bonds, with no energies: 3 s on 4 vCPUs (AMD EPYC).", "checks of the proposed structures with the learned potential PET-MAD and D3(BJ) (122 atoms): 2,307 s on 8 vCPUs (AMD EPYC).", "r²SCAN+rVV10 search for saddles and their ends in the DFT code, with the learned potential PET-MAD choosing the steps (122 atoms): 527 s on 32 vCPUs (AMD EPYC).", "anneals by molecular dynamics, and relaxations with a learned potential, and not DFT (114 atoms): 68 s on one shared H100.", "rev-vdW-DF2 single point of a molecule in the DFT code, with a search for lower electronic states, 2 runs (2 to 8 atoms): 10 to 35 s each on 8 vCPUs (AMD EPYC).", "optB88-vdW single point of a molecule in the DFT code, with a search for lower electronic states, 2 runs (2 to 8 atoms): 10 to 35 s each on 8 vCPUs (AMD EPYC).", "HSE06-D3(BJ) single point of a molecule in the DFT code, with a search for lower electronic states, 2 runs (2 to 8 atoms): 9 to 39 s each on 8 vCPUs (AMD EPYC).", "ωB97M-V single point of a molecule in the DFT code, with a search for lower electronic states, 2 runs (2 to 8 atoms): 25 to 67 s each on 8 vCPUs (AMD EPYC).", "rev-vdW-DF2 single point, with a search for lower electronic states (120 atoms): 50 s on 16 vCPUs (AMD EPYC).", "optB88-vdW single point, with a search for lower electronic states (120 atoms): 63 s on 16 vCPUs (AMD EPYC).", "HSE06-D3(BJ) single point, with a search for lower electronic states (120 atoms): 211 s on 16 vCPUs (AMD EPYC).", "a run of the DFT code that needed more memory (120 atoms): 1,486 s on 16 vCPUs (Intel Xeon).", "ωB97M-V single point, with a search for lower electronic states (120 atoms): 728 s on 32 vCPUs (AMD EPYC).", "rev-vdW-DF2 single points on 4 structures in the DFT code, with a search for lower electronic states (122 atoms): 254 s on 16 vCPUs (AMD EPYC).", "optB88-vdW single points on 4 structures in the DFT code, with a search for lower electronic states (122 atoms): 150 s on 16 vCPUs (AMD EPYC).", "HSE06-D3(BJ) single points on 4 structures in the DFT code, with a search for lower electronic states (122 atoms): 675 s on 16 vCPUs (AMD EPYC).", "ωB97M-V single points on 4 structures in the DFT code, with a search for lower electronic states (122 atoms): 8,106 s on 16 vCPUs (Intel Xeon).", "r²SCAN+rVV10 force constants by finite differences in the DFT code, 6 runs (114 to 122 atoms): 120 to 1,055 s each on 16 vCPUs (AMD EPYC, Intel Xeon).", "r²SCAN+rVV10 force constants by finite differences in the DFT code, 2 runs (2 to 8 atoms): 25 to 126 s each on 8 vCPUs (AMD EPYC)."]}